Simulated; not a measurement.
{"formula": "La3V2N6", "space_group": "I4/mmm", "property": "dilute substitutional solute", "of": {"solute": "C", "on_the_site_of": "N"}, "method": {"name": "r²SCAN supercell, relaxed in a fixed cell and corrected for its strain", "program": "dft", "known_error": "In pure non-magnetic metals, plain r²SCAN missed 22 measured heats of solution by 0.13 eV on average and up to 0.5, 32 changes of volume by 0.6 Å³ and up to 3.8, with transition metals' the worst, and 18 bindings with a vacancy by 0.07 eV and up to 0.2, and all three heats at saturation were 0.3 to 0.7 eV too high; no compound was checked."}, "notes": ["One atom of C took the place of one of N in a supercell of 99 atoms that repeats every 11.7 Å, and the atoms were relaxed in the fixed cell. Each of two unlike sites was calculated.", "An element's sites are numbered in the order in which the structure lists them."], "structure": {"cell": {"a": 3.898, "c": 20.021}, "sites": [["La", "2a", 0, 0, 0], ["La", "4e", 0, 0, 0.1774], ["V", "4e", 0, 0, 0.3964], ["N", "4e", 0, 0, 0.3071], ["N", "8g", 0, 0.5, 0.0872]], "relaxed_in": "r²SCAN", "starting_structure": "a measured one from the Crystallography Open Database"}, "values": {"replaces": "N", "site": ["N", "4e", 0, 0, 0.3071], "heat_of_solution_from_its_element_eV": 0.44, "chemical_potential_of_the_replaced_atom_for_that_heat_from_its_element_eV": -1.93, "heat_of_solution_at_saturation_eV": 0.62, "change_of_volume_Å3_per_solute_atom": 3.0}, "ground_state": {"method": "r²SCAN", "program": "dft", "energy_above_hull_meV_per_atom": 0, "magnetic_order": "none"}, "notes_on_the_results": {"notes": ["Its heat of solution on N1 is 0.44 eV, counted from graphite (space group P6_3/mmc). That is for the growth of the host that favours the solute most, with a chemical potential, counted from the element at 0 K, of −1.93 eV for N, in equilibrium with solid La₂VN₃ (structure by analogy) and solid VN from the Materials Project. The heat would be 0.68 eV on N2. At saturation the heat on N1 is 0.62 eV, with chemical potentials, counted from the elements at 0 K, of 0.00 eV for C and −1.75 eV for N, in equilibrium with elemental C, solid V₆C₅ from the Materials Project and solid LaN from our own calculations. That heat depends on how stable solid LaN really is, for which only a predicted structure was used. The higher the heat at saturation, the less dissolves there. The other elements' sites weren't calculated, and may be cheaper.", "With the C on N1, relaxing moves the nearest atom, V, by 0.03 Å outwards. The C stays on the site, and as nearest neighbours has 1 V at 1.80 Å. By the cell's stress and the host's bulk modulus, each atom of C would swell the crystal by 3.0 Å³, or 21% of a mean atom's volume. This state has no moments, and no run started with one on the solute.", "On N2 the C would change the volume by +2.9 Å³, and has 2 V at 1.96 Å.", "No site between the atoms was calculated. Each cell was relaxed again after the C had been pushed 0.3 Å off its place, so that no symmetry could hold it. That gained no more than 0.02 eV. A lower form may still have been missed. Zero-point motion and the entropy of vibrations are left out."]}, "run_times": {"this_property": ["Choice of a supercell: 3 s on 16 vCPUs (AMD EPYC).", "r²SCAN single point, 3 runs (11 atoms, 1,125 k-points): 18 to 25 s each on 4 vCPUs (AMD EPYC), summing to 64 s.", "r²SCAN single point, 4 runs (99 atoms): from 86 s (16 k-points, spin-polarised) to 3.8 min (5×5×5 k-mesh) on 16 vCPUs (AMD EPYC), summing to 9.7 min.", "r²SCAN relaxation in a fixed cell, 6 runs (99 atoms, 16 k-points): from 32 s to 2.2 min (both of those: 6 steps) on 16 vCPUs (AMD EPYC), summing to 7.0 min.", "Together these used 4.5 vCPU-hours.", "Its runs, timed or not, include those on the perfect crystal, but not any shared ones behind its elements' energies and its competing phases."]}}